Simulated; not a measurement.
{"formula": "ZnInGa2", "space_group": "P2_1/m", "property": "electric field gradients and quadrupole couplings", "method": {"name": "r²SCAN", "program": "dft", "known_error": "In our tests on 74 crystals, 83 quadrupole couplings of various elements lay typically 10% from the measured ones, and within 25% four times in five, though small ones can be far off."}, "notes": ["The gradients are for atoms at rest. Vzz is the tensor's principal value of largest size. A coupling is the size of eQVzz/h, for the isotope's tabulated quadrupole moment Q (Stone, IAEA, INDC(NDS)-0833, 2021).", "Spin–orbit coupling is left out, which can move the gradients at and beside In. In our tests it moved some heavy elements' by next to nothing, and Bi's in Bi₂Se₃ by over half."], "caution": "Some of these results are doubtful; see the notes after them.", "structure": {"cell": {"a": 4.07, "b": 8.201, "c": 4.921, "beta": 108.58}, "sites": [["Zn", "2e", 0.2549, 0.25, 0.4329], ["In", "2e", 0.9181, 0.25, 0.8617], ["Ga", "4f", 0.3351, 0.5338, 0.7164]], "relaxed_in": "r²SCAN", "starting_structure": "a calculated one from the Alexandria database"}, "values": {"sites": {"Zn": {"Vzz_1e21_V_per_m2": -1.05, "asymmetry": 0.63, "isotope": "67Zn", "quadrupole_coupling_size_MHz": 3.09, "highest_NQR_line_MHz": 0.87}, "In": {"Vzz_1e21_V_per_m2": -7.04, "asymmetry": 0.82, "isotope": "115In", "quadrupole_coupling_size_MHz": 131, "highest_NQR_line_MHz": 20.7}, "Ga": {"Vzz_1e21_V_per_m2": 2.01, "asymmetry": 0.14, "Vzz_axis": "towards a neighbouring Zn", "isotope": "69Ga", "quadrupole_coupling_size_MHz": 8.32, "highest_NQR_line_MHz": 4.17}}}, "ground_state": {"method": "r²SCAN", "program": "dft", "energy_above_hull_meV_per_atom": 89, "magnetic_order": "none"}, "notes_on_the_results": {"notes": ["At Ga, a coarser mesh of k-points changes the gradient by 7%.", "Among the atoms of Ga, Vzz lies along 2 different directions.", "By Löwdin's projections, Ga's p orbital along the axis of Vzz holds 0.69 electrons, and the two across it 0.73 each on average. These counts move charge from anions to cations, so they compare only between sites with like neighbours, and to about 0.03 electron. In our tests an imbalance of under 0.2 electron followed the gradient poorly.", "At Zn and In, a coarser mesh of k-points may change the gradient by up to a quarter, or by 0.04 × 10²¹ V/m² where it is small.", "Where the asymmetry is near 1, Vzz's sign and axis say little."]}, "run_times": {"this_property": ["r²SCAN single point with electric field gradients, 2 runs (8 atoms): 18 s (1,144 k-points) and 38 s (2,380 k-points) on 16 vCPUs (AMD EPYC).", "r²SCAN single point (8 atoms, 560 k-points): 15 s on 16 vCPUs (AMD EPYC).", "Together these used 19 vCPU-minutes."]}}